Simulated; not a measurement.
{"formula": "ScZr2Fe9", "space_group": "R-3m", "property": "magnetocrystalline anisotropy and orbital moments", "method": {"name": "r²SCAN with spin–orbit coupling, in the projected form, by second variation, summed by tetrahedra, without the spins' canting", "program": "dft", "known_error": "On 20 ferromagnetic metals in our tests, given their measured structures and orders, it had the measured easy direction for 16 and the anisotropy constant within a factor of two for 10, but another order can reverse its sign. r²SCAN has no unique form for spins that can tilt. On 60 random magnets with small cells, in the DFT code but with smearing, older PAW data and coarser k-meshes, the spin–orbit part in its multicollinear form, which we trust less, differed from the projected form's by a median of 21%, and had the other sign for 6."}, "notes": ["The anisotropy is for 0 K, and includes the dipolar energy. We haven't tested the orbital moments against measurements.", "An element's sites are numbered as they come in the structure.", "The remaining notes are on the crystal's structure and ground state.", "r²SCAN puts the magnetic metals Cr, Fe and Co too low in energy beside many of their compounds, so one that has been made can seem unstable, most of all where that element is among its competing phases.", "r²SCAN can give a metal moments that are too large, or that the real one lacks, and can choose the wrong order."], "values": {"anisotropy_constant_MJ_per_m3": -0.56, "anisotropy_energy_meV_per_magnetic_atom": -0.067, "easy_plane_at_right_angles_to": "c", "direction_is_clear_of_the_k_point_error": true, "field_that_turns_it_out_of_the_plane_T": 1.1, "spin_magnetisation_T": 1.24, "orbital_moments_μB": {"spins along c": {"Sc": -0.007, "Zr": -0.022, "Fe1": 0.039, "Fe2": 0.038, "Fe3": 0.042}, "spins along a": {"Sc": -0.003, "Zr": -0.018, "Fe1": 0.042, "Fe2": 0.044, "Fe3": 0.042}}}, "structure": {"cell": {"a": 4.98, "c": 23.971}, "sites": [["Sc", "3a", 0, 0, 0], ["Zr", "6c", 0, 0, 0.1418], ["Fe", "3b", 0, 0, 0.5], ["Fe", "6c", 0, 0, 0.3329], ["Fe", "18h", 0.166, 0.834, 0.2503]], "relaxed_in": "r²SCAN", "starting_structure": "a calculated one from the Alexandria database"}, "ground_state": {"method": "r²SCAN", "program": "dft", "energy_above_hull_meV_per_atom": 40, "magnetic_order": "ferrimagnetic"}, "notes_on_the_results": {"notes": ["Spin–orbit coupling is added to the collinear state by second variation. In r²SCAN the spin moments within atomic spheres are Sc −0.53, Zr −0.74, Fe1 2.43, Fe2 2.68, Fe3 2.54 μB. The magnetic atoms are taken to be those of Fe1, Fe2 and Fe3.", "The spins lie in the plane at right angles to c. Along c they cost 0.067 meV per magnetic atom more, so K = −0.56 MJ/m³, to within about 0.01 from the k-points and how they are summed.", "In meV per magnetic atom, the energy along a less that along c is made of −0.081 from spin–orbit coupling in second variation with smearing, −0.003 from removing the smearing and +0.017 from the dipolar fields between the atoms (without a sample's shape). Half the change in each element's spin–orbit energy is Sc −0.003, Zr +0.006, Fe −0.083. That splits what two elements cause together equally between them, and would add up to the first part if second order were exact.", "Orbital moments are means over a site's atoms, projected on orthogonalised (Löwdin) atomic orbitals, in second variation, and positive where parallel to the atom's spin.", "As a magnet it has no easy axis, and so no magnetic hardness.", "The dipolar part is summed over the spin density of the run without spin–orbit coupling. It leaves out each atom's field on itself, taking an atom to be all the points that lie nearest to it. With touching spheres as the atoms, it would be +0.018 meV per magnetic atom, in place of +0.017.", "In its projected form, r²SCAN sees the spin density only along the direction that is being tested, so a tilt of the spins away from that direction has no exchange field. Symmetry lets the spins cant when they lie along some of these directions. The projected form leaves out the energy of that canting, which can exceed the whole anisotropy, and reverse its sign.", "The finest k-mesh has 2,048 points. The directions' energies are summed on it by tetrahedra, which have no smearing but converge more slowly with the k-mesh. The density, the spin and orbital moments and the elements' shares have a Gaussian smearing of 0.1 eV. The PAW data and the cutoff, of 561 eV, are the defaults of the DFT code."]}, "run_times": {"this_property": ["r²SCAN single point (12 atoms, 256 k-points, spin-polarised): 30 s on 4 vCPUs (Intel Xeon).", "NumPy and SciPy, dipolar sum over the spin density: 8 s on 4 vCPUs (Intel Xeon).", "r²SCAN single point with force-theorem magnetic anisotropy, continued from the converged state (12 atoms, 256 k-points, 2,048-point k-mesh for the non-self-consistent bands, spin-polarised): 12 min on 4 vCPUs (Intel Xeon).", "Together these used 52 vCPU-minutes."]}}